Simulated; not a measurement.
{"formula": "YNi5Si2", "space_group": "Immm", "property": "plasma frequency and Fermi velocity", "method": {"name": "r²SCAN", "program": "The DFT code and BoltzTraP2 26.3.1", "known_error": "In our tests on 28 metals, its plasma frequencies missed the measured ones by 13% in the median and were mostly too high, most of all in the magnets Fe and FeSn, at 1.7 and 2.6 times the measured."}, "notes": ["BoltzTraP2 interpolated the bands from 2207 irreducible k-points. The sums over the Fermi surface are at 300 K, without spin–orbit coupling. The plasma frequency is Drude's, unscreened. All electrons are taken to have one mean free path λ, which isn't calculated. Correlations that make electrons heavier are left out."], "structure": {"cell": {"a": 3.568, "b": 6.516, "c": 9.016}, "sites": [["Y", "2a", 0, 0, 0], ["Ni", "2d", 0.5, 0, 0.5], ["Ni", "8l", 0, 0.1878, 0.3512], ["Si", "4j", 0.5, 0, 0.255]], "relaxed_in": "r²SCAN", "starting_structure": "a calculated one from the Alexandria database"}, "values": {"plasma_frequency_eV": 3.33, "rms_fermi_velocity_1e5_m_per_s": 3.39, "resistivity_times_mean_free_path_1e-16_ohm_m2": 16.7, "lowest_plasma_frequency_eV": 2.95, "highest_plasma_frequency_eV": 3.68, "resistivity_times_mean_free_path_along_best_axis_1e-16_ohm_m2": 13.8, "resistivity_times_mean_free_path_along_worst_axis_1e-16_ohm_m2": 21.3}, "ground_state": {"method": "r²SCAN", "program": "dft", "energy_above_hull_meV_per_atom": 34, "magnetic_order": "none"}, "notes_on_the_results": {"notes": ["The plasma frequency is 3.68 eV along b, 3.32 along a and 2.95 along c, with a root mean square of 3.33. On their own k-mesh, these sums have 0.48 states per eV and atom at the Fermi level.", "The resistivity times λ is 13.8 × 10⁻¹⁶ Ω m² along b, 16.7 along a and 21.3 along c, with a harmonic mean of 16.7."]}, "run_times": {"this_property": ["r²SCAN single point with band energies (8 atoms, 576 k-points, bands at 120 k-points): 18 s on 4 vCPUs (AMD EPYC).", "r²SCAN single point with band energies, 7 runs (8 atoms, 576 k-points): from 10 s (bands at 320 k-points) to 27 s (bands at 1,104 k-points) on 16 vCPUs (AMD EPYC), summing to 1.9 min.", "BoltzTraP2, band interpolation and Boltzmann transport, 4 runs (8 atoms, 6 bands): from 4 s (120 irreducible k-points) to 26 s (2,207 irreducible k-points) on 4 vCPUs (AMD EPYC), summing to 44 s.", "Together these used 35 vCPU-minutes."]}}